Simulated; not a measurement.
{"formula": "Sc8GeP3Te4", "space_group": "R-3m", "property": "Bader charges", "method": {"name": "r²SCAN, with Bader's analysis of the density", "program": "our DFT code", "known_error": "In our tests on over 100 crystals, our DFT code's and VASP's mean charges of an element differed by 0.01 e in the median, and by about 0.3 e at most, in perchlorates, where our DFT code's match a calculation with all the electrons."}, "notes": ["A Bader charge is not an oxidation state: in a salt it's usually smaller, and in an alloy it also counts how the atoms share the space.", "Our own script averages the atoms' charges, and gives any maximum of the density on a bond between two like atoms of a non-metal or metalloid to those atoms.", "Electrons between the atoms, as in an electride, count as an atom's unless the density has a maximum there.", "The values leave out spin–orbit coupling."], "values": {"mean_charges_e": {"Sc": 1.63, "Ge": -1.96, "P": -1.95, "Te": -1.3}, "mean_basin_volumes_Å3": {"Sc": 11.6, "Ge": 30.9, "P": 29.3, "Te": 36.2}}, "structure": {"cell": {"a": 7.864, "c": 19.959}, "sites": [["Sc", "6c", 0, 0, 0.2646], ["Sc", "18h", 0.1653, 0.8347, 0.5965], ["Ge", "3a", 0, 0, 0], ["P", "9e", 0.5, 0, 0], ["Te", "3b", 0, 0, 0.5], ["Te", "9d", 0.5, 0, 0.5]], "relaxed_in": "r²SCAN", "starting_structure": "a calculated one from the Alexandria database"}, "ground_state": {"method": "r²SCAN", "program": "our DFT code", "energy_above_hull_meV_per_atom": 31, "magnetic_order": "none"}, "run_times": {"this_property": ["Our DFT code, r²SCAN single point with Bader charges (16 atoms, 700 k-points): 25 s on 16 vCPUs (AMD EPYC)."]}}